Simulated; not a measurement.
{"material": "Pm-3m NiAl(110) on I-4 Ni₃P(110)", "family": "joints between two conductors", "design": {"substrate": "Ni3P", "film": "NiAl", "fit": 1}, "method": "One abrupt interface between two stoichiometric slabs in vacuum, at 0 K, with the film strained to the substrate. Indices are on the axes of each space group's standard setting. Each crystal was relaxed beforehand in r²SCAN+rVV10 in VASP. The learned potential PET-MAD ranked its faces and endings, and with D3 chose the arrangement, and but for magnetic metals and some other magnets set the film's thinning and inner displacements and each slab's far face, which DFT holds as they are. r²SCAN+rVV10 in our DFT code (PAW, 480 eV, dipole correction) relaxed up to 6 Å on each side of the interface, and the same atoms of each slab alone, for up to three pairs of endings. The values are those of the pair with the highest work of separation less the cost of its two cuts, which is the potential's less what the bare slabs gain in DFT.", "check_against_measurements": {"summary": "The works were compared with published values for 30 pairs. The 6 pairs of solid elements, whose values rest on estimated surface energies, were 0.27 J/m² off (root mean square), but the 24 of a metal on a carbide, nitride or boride, mostly measured as liquid drops and then raised by 28% (the median by which the solid metals' calculated surface energies exceed their liquids' measured surface tensions), were 1.3 J/m² too high on average, and their differences hardly beat predicting none (1.15 against 1.26 J/m²). The work functions of 41 faces, nearly all of elements, were 0.31 eV off, and 0.11 eV too low on average. Works between other compounds, and the distance, are unchecked. About a fifth of the library was added after this comparison: most of its magnets, ordered alloys and semimetals, every crystal of over 24 atoms, and those with Pr, Nd or a noble gas.", "properties": {"work of separation": {"bar": "missed, with an error in a change of 1.18 J/m², against a bar of 0.45 and 1.44 for predicting no change", "least_change_taken_as_resolved": "1.45 J/m²"}, "contact potential": {"bar": "missed, with an error in a change of 0.41 eV, against a bar of 0.30 and 0.82 for predicting no change", "least_change_taken_as_resolved": "0.45 eV"}}}, "warnings": ["Nothing tests how far the two crystals would react in time, or whether this interface could be grown. Other faces, endings or oxygen contents can give very different values."], "substrate": {"formula": "Ni3P", "space_group": "I-4", "lattice_lengths_A": [8.844, 8.844, 4.317], "face": "(110)", "cells_in_the_ending": 1, "outer_planes_before_relaxing": "Ni₂, NiP at 0.4 Å, P at 1.0 Å, Ni at 1.3 Å", "on_the_relaxed_bare_face": "each element's outermost atom lies at a depth of 0.0 Å for Ni and 0.2 Å for P", "bare_work_function_eV": 4.89}, "film": {"formula": "NiAl", "space_group": "Pm-3m", "lattice_lengths_A": [2.857, 2.857, 2.857], "face": "(110)", "cells_in_the_ending": 1, "outer_planes_before_relaxing": "NiAl, NiAl at 2.0 Å", "on_the_relaxed_bare_face": "each element's outermost atom lies at a depth of 0.0 Å for Al and 0.2 Å for Ni", "note": "The lattice lengths are the unstrained crystal's, and the bare levels the strained film's.", "bare_work_function_eV": 4.93}, "fit": "9 cells of NiAl(110) on 4 of Ni₃P(110), with [2-21] along [001], in 108.0 Å² and 236 atoms; the film is strained by +3.2% and +0.7% in the plane and −1.2% along its normal", "values": {"work_of_separation_J_per_m2": 2.94, "shortest_distance_across_A": 2.3, "contact_potential_eV": 0.03}, "standard_errors": {}, "definitions": {"work_of_separation_J_per_m2": "The energy to part the interface into two relaxed slabs, with the film still strained.", "shortest_distance_across_A": "The shortest distance between an atom of the substrate and one of the film.", "contact_potential_eV": "The film's work function less the substrate's, on the bare faces that join."}, "search": ["the learned potential PET-MAD, with D3's dispersion, relaxed 32 placings, and has a work of separation of 3.16 J/m² for this one", "Ni₃P ends, before relaxing and in one cell of its face, in Ni₂, NiP at 0.4 Å, P at 1.0 Å, Ni at 1.3 Å", "NiAl ends, before relaxing and in one cell of its face, in NiAl, NiAl at 2.0 Å"], "other_endings": [], "bonding": "shortest distance across 2.30 Å (Al–Ni, the film's atom first); contacts within 1.17 times their covalent radii and 0.7 Å of both atoms' shortest: Al–Ni 14.8 per nm² at 2.30–2.75 Å, Ni–P 5.6 per nm² at 2.31–2.53 Å, Ni–Ni 15.7 per nm² at 2.39–2.78 Å, Al–P 0.9 per nm² at 2.66 Å", "structure": {"cell_A": [[-8.634, 0.0, 0.0], [0.0, -12.508, 0.0], [0.0, 0.0, 35.84]], "symbols": "Ni Ni P Ni P Ni Ni Ni Ni Ni Ni P Ni P Ni Ni Ni Ni P Ni P Ni Ni Ni Ni Ni Ni P Ni P Ni Ni Ni Ni P Ni P Ni Ni Ni Ni Ni Ni P Ni P Ni Ni Ni Ni P Ni P Ni Ni Ni Ni Ni Ni P Ni P Ni Ni Ni Ni P Ni P Ni Ni Ni Ni Ni Ni P Ni P Ni Ni Ni Ni P Ni P Ni Ni Ni Ni Ni Ni P Ni P Ni Ni Ni Ni P Ni P Ni Ni Ni Ni Ni Ni P Ni P Ni Ni Ni Ni P Ni P Ni Ni Ni Ni Ni Ni P Ni P Ni Ni Ni Al Ni Al Ni Al Ni Al Ni Al Ni Al Ni Al Ni Al Ni Al Ni Al Ni Al Ni Al Ni Al Ni Al Ni Al Ni Al Ni Al Ni Al Ni Al Ni Al Ni Al Ni Al Ni Al Ni Al Ni Al Ni Al Ni Al Ni Al Ni Al Ni Al Ni Al Ni Al Ni Al Ni Al Ni Al Ni Al Ni Al Ni Al Ni Al Ni Al Ni Al Ni Al Ni Al Ni Al Ni Al Ni Al Ni Al Ni Al Ni Al Ni Al Ni Al Ni Al Ni Al Ni Al", "substrate_atoms": 128, "positions_from_the_learned_potential_A": [[-3.12, -0.89, 6.56], [-2.14, -3.3, 6.61], [-0.97, -1.52, 6.74], [-3.21, -5.59, 6.84], [-5.36, -5.05, 7.16], [-4.22, -3.22, 7.64], [-4.31, -0.67, 8.63], [-2.17, -1.93, 8.69], [-2.17, -4.32, 8.99], [-4.33, -5.55, 9.12], [-4.27, -2.91, 10.02], [-1.16, -1.03, 10.36], [-3.32, -0.63, 10.93], [-5.32, -4.61, 10.89], [-2.18, -2.8, 11.25], [-3.14, -5.21, 11.31], [-0.99, -1.03, 12.62], [-4.34, -3.42, 12.61], [-3.16, -1.61, 13.01], [-5.51, -5.57, 12.98], [-3.32, -5.19, 13.53], [-2.11, -3.32, 13.85], [-2.17, -0.64, 14.78], [-4.36, -1.91, 14.86], [-4.38, -4.28, 15.18], [-2.15, -5.55, 15.29], [-2.13, -2.87, 16.17], [-3.33, -1.02, 16.63], [-1.25, -0.5, 17.19], [-3.15, -4.59, 17.06], [-4.3, -2.83, 17.3], [-5.3, -5.22, 17.34], [-0.96, -7.14, 6.56], [-8.61, -9.55, 6.61], [-7.45, -7.77, 6.74], [-1.06, -11.85, 6.84], [-3.2, -11.31, 7.16], [-2.06, -9.47, 7.64], [-2.15, -6.92, 8.63], [-0.02, -8.18, 8.69], [-0.01, -10.58, 8.99], [-2.17, -11.8, 9.12], [-2.12, -9.17, 10.02], [-7.64, -7.29, 10.36], [-1.16, -6.89, 10.93], [-3.16, -10.87, 10.89], [-0.02, -9.05, 11.25], [-0.98, -11.46, 11.31], [-7.45, -7.28, 12.61], [-2.17, -9.68, 12.62], [-0.98, -7.88, 13.0], [-3.34, -11.83, 12.98], [-1.17, -11.44, 13.58], [-8.6, -9.58, 13.91], [-8.62, -6.92, 14.76], [-2.19, -8.16, 14.85], [-2.2, -10.52, 15.25], [-0.02, -11.81, 15.38], [-8.55, -9.13, 16.28], [-1.11, -7.29, 16.58], [-7.62, -6.73, 17.26], [-0.98, -10.82, 17.2], [-2.15, -9.01, 17.36], [-3.22, -11.38, 17.41], [-7.44, -0.89, 6.56], [-6.45, -3.3, 6.61], [-5.29, -1.52, 6.74], [-7.53, -5.59, 6.84], [-1.04, -5.05, 7.16], [-8.54, -3.22, 7.64], [-8.63, -0.67, 8.63], [-6.49, -1.93, 8.69], [-6.49, -4.32, 8.99], [-0.01, -5.55, 9.12], [-8.59, -2.91, 10.02], [-5.48, -1.03, 10.36], [-7.63, -0.63, 10.93], [-1.0, -4.61, 10.89], [-6.5, -2.8, 11.25], [-7.45, -5.21, 11.31], [-5.31, -1.02, 12.62], [-0.0, -3.42, 12.62], [-7.47, -1.62, 13.02], [-1.16, -5.58, 12.97], [-7.65, -5.17, 13.57], [-6.44, -3.31, 13.92], [-6.49, -0.66, 14.8], [-0.05, -1.9, 14.88], [-0.04, -4.27, 15.27], [-6.51, -5.56, 15.34], [-6.47, -2.87, 16.3], [-7.66, -1.03, 16.65], [-5.47, -0.59, 17.27], [-7.52, -4.52, 17.24], [-0.15, -2.76, 17.4], [-1.05, -5.26, 17.42], [-5.28, -7.14, 6.56], [-4.3, -9.55, 6.61], [-3.13, -7.77, 6.74], [-5.37, -11.85, 6.84], [-7.52, -11.31, 7.16], [-6.38, -9.47, 7.64], [-6.47, -6.92, 8.63], [-4.33, -8.18, 8.69], [-4.33, -10.58, 8.99], [-6.49, -11.8, 9.12], [-6.43, -9.17, 10.02], [-3.32, -7.29, 10.36], [-5.48, -6.89, 10.93], [-7.48, -10.87, 10.89], [-4.34, -9.05, 11.25], [-5.3, -11.46, 11.31], [-3.13, -7.29, 12.6], [-6.49, -9.68, 12.62], [-5.31, -7.88, 13.0], [-7.66, -11.84, 13.0], [-5.49, -11.44, 13.57], [-4.28, -9.58, 13.88], [-4.32, -6.9, 14.74], [-6.5, -8.16, 14.87], [-6.53, -10.52, 15.23], [-4.34, -11.84, 15.35], [-4.24, -9.12, 16.22], [-5.45, -7.27, 16.61], [-3.3, -6.8, 17.09], [-5.33, -10.8, 17.1], [-6.45, -8.98, 17.35], [-7.39, -11.48, 17.42], [-0.08, -12.25, 29.14], [-7.27, -1.83, 29.28], [-6.79, -0.44, 27.21], [-0.56, -1.14, 27.26], [-0.08, -12.25, 25.26], [-7.28, -1.83, 25.25], [-6.8, -0.44, 23.29], [-0.56, -1.15, 23.29], [-0.07, -12.32, 21.3], [-7.24, -1.85, 21.31], [-6.76, -0.38, 19.45], [-0.42, -1.21, 19.32], [-1.04, -2.53, 29.14], [-8.23, -4.61, 29.28], [-7.75, -3.22, 27.21], [-1.52, -3.92, 27.26], [-1.04, -2.52, 25.26], [-8.24, -4.61, 25.25], [-7.75, -3.22, 23.3], [-1.53, -3.92, 23.27], [-1.02, -2.54, 21.32], [-8.22, -4.61, 21.36], [-7.65, -3.34, 19.43], [-1.48, -3.83, 19.29], [-4.88, -1.14, 29.14], [-3.44, -3.22, 29.28], [-2.96, -1.83, 27.21], [-5.36, -2.53, 27.26], [-4.88, -1.13, 25.26], [-3.44, -3.22, 25.25], [-2.96, -1.83, 23.24], [-5.35, -2.53, 23.27], [-4.86, -1.13, 21.31], [-3.41, -3.17, 21.18], [-2.82, -1.66, 18.99], [-5.37, -2.44, 19.27], [-2.0, -5.31, 29.14], [-0.56, -7.39, 29.28], [-0.08, -6.0, 27.21], [-2.48, -6.7, 27.26], [-2.0, -5.3, 25.26], [-0.56, -7.39, 25.25], [-0.09, -5.99, 23.31], [-2.49, -6.68, 23.25], [-2.01, -5.28, 21.22], [-0.58, -7.39, 21.34], [-0.03, -6.0, 19.5], [-2.38, -6.78, 19.25], [-5.83, -3.92, 29.14], [-4.4, -6.0, 29.28], [-3.92, -4.61, 27.21], [-6.32, -5.31, 27.26], [-5.84, -3.91, 25.26], [-4.4, -6.0, 25.25], [-3.92, -4.61, 23.22], [-6.3, -5.3, 23.27], [-5.78, -3.89, 21.26], [-4.37, -6.04, 21.2], [-3.86, -4.58, 19.25], [-6.31, -5.36, 19.41], [-2.96, -8.09, 29.14], [-1.52, -10.17, 29.28], [-1.04, -8.78, 27.21], [-3.44, -9.47, 27.26], [-2.96, -8.08, 25.26], [-1.52, -10.17, 25.25], [-1.04, -8.78, 23.29], [-3.45, -9.47, 23.27], [-2.97, -8.11, 21.28], [-1.53, -10.21, 21.36], [-1.02, -8.87, 19.51], [-3.47, -9.51, 19.25], [-6.79, -6.7, 29.14], [-5.36, -8.78, 29.28], [-4.88, -7.39, 27.21], [-7.27, -8.09, 27.26], [-6.8, -6.69, 25.26], [-5.36, -8.78, 25.25], [-4.88, -7.38, 23.22], [-7.27, -8.07, 23.3], [-6.8, -6.72, 21.32], [-5.35, -8.76, 21.2], [-4.9, -7.43, 19.01], [-7.34, -8.09, 19.33], [-3.92, -10.86, 29.14], [-2.48, -0.44, 29.28], [-2.0, -11.56, 27.21], [-4.4, -12.25, 27.26], [-3.92, -10.86, 25.26], [-2.48, -0.44, 25.25], [-2.0, -11.58, 23.28], [-4.39, -12.25, 23.28], [-3.93, -10.85, 21.28], [-2.46, -0.48, 21.24], [-1.86, -11.56, 19.37], [-4.36, -12.26, 19.36], [-7.75, -9.47, 29.14], [-6.31, -11.56, 29.28], [-5.83, -10.17, 27.21], [-8.23, -10.86, 27.26], [-7.76, -9.47, 25.26], [-6.32, -11.56, 25.25], [-5.84, -10.14, 23.27], [-8.24, -10.87, 23.29], [-7.75, -9.42, 21.35], [-6.3, -11.55, 21.35], [-5.84, -10.27, 19.32], [-8.2, -10.82, 19.47]], "relaxed_positions_A": [[-3.12, -0.89, 6.56], [-2.14, -3.3, 6.61], [-0.97, -1.52, 6.74], [-3.21, -5.59, 6.84], [-5.36, -5.05, 7.16], [-4.22, -3.22, 7.64], [-4.31, -0.67, 8.63], [-2.17, -1.93, 8.69], [-2.17, -4.32, 8.99], [-4.33, -5.55, 9.12], [-4.27, -2.91, 10.02], [-1.16, -1.03, 10.36], [-3.32, -0.63, 10.93], [-5.32, -4.61, 10.89], [-2.18, -2.8, 11.25], [-3.14, -5.21, 11.31], [-0.98, -1.03, 12.63], [-4.34, -3.43, 12.63], [-3.17, -1.62, 13.02], [-5.5, -5.58, 12.99], [-3.31, -5.19, 13.55], [-2.11, -3.32, 13.85], [-2.16, -0.64, 14.78], [-4.36, -1.92, 14.88], [-4.38, -4.29, 15.2], [-2.13, -5.55, 15.32], [-2.12, -2.87, 16.18], [-3.31, -1.02, 16.64], [-1.23, -0.51, 17.21], [-3.14, -4.59, 17.08], [-4.3, -2.83, 17.31], [-5.31, -5.21, 17.38], [-0.96, -7.14, 6.56], [-8.61, -9.55, 6.61], [-7.45, -7.77, 6.74], [-1.06, -11.85, 6.84], [-3.2, -11.31, 7.16], [-2.06, -9.47, 7.64], [-2.15, -6.92, 8.63], [-0.02, -8.18, 8.69], [-0.01, -10.58, 8.99], [-2.17, -11.8, 9.12], [-2.12, -9.17, 10.02], [-7.64, -7.29, 10.36], [-1.16, -6.89, 10.93], [-3.16, -10.87, 10.89], [-0.02, -9.05, 11.25], [-0.98, -11.46, 11.31], [-7.45, -7.29, 12.62], [-2.16, -9.69, 12.63], [-0.98, -7.88, 13.02], [-3.34, -11.84, 12.99], [-1.15, -11.44, 13.59], [-8.59, -9.58, 13.92], [-8.61, -6.91, 14.78], [-2.18, -8.17, 14.87], [-2.19, -10.53, 15.26], [-0.01, -11.8, 15.4], [-8.55, -9.12, 16.29], [-1.1, -7.29, 16.62], [-7.61, -6.74, 17.3], [-0.98, -10.82, 17.21], [-2.15, -9.02, 17.37], [-3.22, -11.39, 17.44], [-7.44, -0.89, 6.56], [-6.45, -3.3, 6.61], [-5.29, -1.52, 6.74], [-7.53, -5.59, 6.84], [-1.04, -5.05, 7.16], [-8.54, -3.22, 7.64], [-8.63, -0.67, 8.63], [-6.49, -1.93, 8.69], [-6.49, -4.32, 8.99], [-0.01, -5.55, 9.12], [-8.59, -2.91, 10.02], [-5.48, -1.03, 10.36], [-7.63, -0.63, 10.93], [-1.0, -4.61, 10.89], [-6.5, -2.8, 11.25], [-7.45, -5.21, 11.31], [-5.31, -1.03, 12.63], [-0.0, -3.42, 12.63], [-7.47, -1.62, 13.03], [-1.15, -5.59, 12.98], [-7.63, -5.17, 13.58], [-6.44, -3.3, 13.93], [-6.48, -0.65, 14.81], [-0.04, -1.9, 14.9], [-0.04, -4.26, 15.26], [-6.51, -5.55, 15.37], [-6.46, -2.87, 16.32], [-7.64, -1.03, 16.67], [-5.45, -0.58, 17.29], [-7.52, -4.54, 17.25], [-0.14, -2.77, 17.41], [-1.04, -5.25, 17.46], [-5.28, -7.14, 6.56], [-4.3, -9.55, 6.61], [-3.13, -7.77, 6.74], [-5.37, -11.85, 6.84], [-7.52, -11.31, 7.16], [-6.38, -9.47, 7.64], [-6.47, -6.92, 8.63], [-4.33, -8.18, 8.69], [-4.33, -10.58, 8.99], [-6.49, -11.8, 9.12], [-6.43, -9.17, 10.02], [-3.32, -7.29, 10.36], [-5.48, -6.89, 10.93], [-7.48, -10.87, 10.89], [-4.34, -9.05, 11.25], [-5.3, -11.46, 11.31], [-3.13, -7.3, 12.61], [-6.49, -9.69, 12.63], [-5.31, -7.88, 13.01], [-7.65, -11.85, 13.01], [-5.47, -11.44, 13.58], [-4.27, -9.57, 13.9], [-4.31, -6.9, 14.75], [-6.5, -8.16, 14.89], [-6.52, -10.52, 15.24], [-4.33, -11.83, 15.37], [-4.25, -9.12, 16.24], [-5.45, -7.26, 16.63], [-3.29, -6.8, 17.12], [-5.32, -10.82, 17.12], [-6.45, -8.98, 17.37], [-7.4, -11.49, 17.45], [-0.05, -12.26, 29.2], [-7.24, -1.84, 29.34], [-6.76, -0.45, 27.27], [-0.53, -1.14, 27.32], [-0.05, -12.26, 25.32], [-7.24, -1.84, 25.31], [-6.79, -0.45, 23.34], [-0.55, -1.15, 23.34], [-0.07, -12.32, 21.34], [-7.24, -1.85, 21.35], [-6.74, -0.37, 19.48], [-0.42, -1.21, 19.36], [-1.01, -2.53, 29.2], [-8.2, -4.62, 29.34], [-7.72, -3.23, 27.27], [-1.49, -3.92, 27.32], [-1.01, -2.53, 25.32], [-8.2, -4.62, 25.31], [-7.74, -3.22, 23.35], [-1.53, -3.92, 23.32], [-1.02, -2.53, 21.36], [-8.22, -4.61, 21.42], [-7.67, -3.35, 19.47], [-1.49, -3.81, 19.33], [-4.84, -1.14, 29.2], [-3.4, -3.23, 29.34], [-2.92, -1.84, 27.27], [-5.32, -2.53, 27.32], [-4.85, -1.14, 25.32], [-3.41, -3.23, 25.31], [-2.96, -1.83, 23.3], [-5.33, -2.53, 23.32], [-4.87, -1.12, 21.35], [-3.42, -3.17, 21.22], [-2.82, -1.63, 19.01], [-5.38, -2.45, 19.31], [-1.96, -5.31, 29.2], [-0.53, -7.4, 29.34], [-0.05, -6.01, 27.27], [-2.45, -6.7, 27.32], [-1.97, -5.31, 25.32], [-0.53, -7.4, 25.31], [-0.08, -6.0, 23.36], [-2.48, -6.68, 23.3], [-2.01, -5.26, 21.25], [-0.58, -7.38, 21.39], [-0.03, -5.99, 19.54], [-2.38, -6.78, 19.31], [-5.8, -3.92, 29.2], [-4.36, -6.01, 29.34], [-3.88, -4.62, 27.27], [-6.28, -5.31, 27.32], [-5.81, -3.92, 25.32], [-4.37, -6.01, 25.31], [-3.91, -4.6, 23.26], [-6.28, -5.3, 23.32], [-5.79, -3.9, 21.3], [-4.37, -6.04, 21.25], [-3.85, -4.61, 19.27], [-6.31, -5.36, 19.46], [-2.92, -8.09, 29.2], [-1.48, -10.18, 29.34], [-1.0, -8.79, 27.27], [-3.4, -9.48, 27.32], [-2.93, -8.09, 25.32], [-1.49, -10.18, 25.31], [-1.03, -8.78, 23.35], [-3.44, -9.48, 23.33], [-2.97, -8.12, 21.32], [-1.53, -10.21, 21.4], [-1.04, -8.86, 19.55], [-3.47, -9.49, 19.28], [-6.76, -6.7, 29.2], [-5.32, -8.79, 29.34], [-4.84, -7.4, 27.27], [-7.24, -8.09, 27.32], [-6.77, -6.7, 25.32], [-5.32, -8.79, 25.31], [-4.87, -7.39, 23.29], [-7.26, -8.07, 23.35], [-6.79, -6.72, 21.37], [-5.35, -8.76, 21.25], [-4.91, -7.39, 19.04], [-7.34, -8.09, 19.38], [-3.88, -10.87, 29.2], [-2.44, -0.45, 29.34], [-1.96, -11.57, 27.27], [-4.36, -12.26, 27.32], [-3.89, -10.87, 25.32], [-2.45, -0.45, 25.31], [-2.0, -11.59, 23.34], [-4.38, -12.24, 23.33], [-3.93, -10.84, 21.3], [-2.46, -0.47, 21.29], [-1.85, -11.55, 19.39], [-4.36, -12.26, 19.4], [-7.72, -9.48, 29.2], [-6.28, -11.57, 29.34], [-5.8, -10.18, 27.27], [-8.2, -10.87, 27.32], [-7.72, -9.48, 25.32], [-6.28, -11.57, 25.31], [-5.84, -10.13, 23.33], [-8.23, -10.88, 23.34], [-7.76, -9.41, 21.39], [-6.3, -11.54, 21.4], [-5.84, -10.27, 19.35], [-8.2, -10.82, 19.52]], "largest_force_eV_per_A": 0.015}, "run_times": ["structure search with the learned potential PET-MAD and D3 (236 atoms): 397 s on 16 vCPUs (AMD EPYC).", "r²SCAN+rVV10 relaxation of a slab in our DFT code, 3 runs (108 to 236 atoms): 142 to 1,498 s each on 16 vCPUs (AMD EPYC, Intel Xeon).", "r²SCAN+rVV10 single point of a slab in our DFT code (236 atoms): 1,124 s on 60 vCPUs (Intel Xeon).", "r²SCAN+rVV10 single point of a slab in our DFT code, 2 runs (108 to 128 atoms): 129 to 230 s each on 16 vCPUs (AMD EPYC)."]}